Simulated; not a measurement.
{"formula": "MnNiGa2", "space_group": "P4/mmm", "property": "altermagnetism and spin splitting", "method": {"name": "r²SCAN", "program": "dft", "known_error": "Its classing of a given order agreed with a second analysis for all 137 antiferromagnets in our tests, so it is as sure as the calculated order and structure."}, "notes": ["In the calculated order, spins are opposed in all of the Mn–Mn pairs at 3.40 Å and in none at 3.90 Å. The real crystal's pattern can be another.", "The remaining notes are on the crystal's structure and ground state.", "r²SCAN can give a metal moments that are too large, or that the real one lacks, and can choose the wrong order."], "caution": "The crystal's structure or ground state is in some doubt; see the notes after the results.", "structure": {"cell": {"a": 3.898, "c": 3.4}, "sites": [["Mn", "1a", 0, 0, 0], ["Ni", "1c", 0.5, 0.5, 0], ["Ga", "2e", 0, 0.5, 0.5]], "relaxed_in": "r²SCAN", "starting_structure": "a calculated one from the Alexandria database"}, "values": {"is_altermagnet": false, "largest_spin_moment_within_a_sphere_μB": 3.18}, "ground_state": {"method": "r²SCAN", "program": "dft", "energy_above_hull_meV_per_atom": 96, "magnetic_order": "antiferromagnetic", "kind_of_order_is_decided_in_this_method": false}, "notes_on_the_results": {"notes": ["It isn't an altermagnet, since a translation takes one spin's atoms to the other's, which makes the two spins' bands the same at every k-point. None of the orders that were searched is one.", "The remaining notes are on the crystal's structure and ground state.", "Another structure of this formula, one built by analogy with a form of MnNiAl₂, in space group P4/mmm too but with its atoms arranged differently, lies 33 meV per atom below the crystal.", "The magnetic order is undecided, since the lowest states are too close to rank with confidence."]}}